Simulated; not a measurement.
{"formula": "SrTeO3·H2O", "space_group": "P2_1/c", "property": "band gap under pressure", "method": {"name": "r²SCAN+rVV10, from cells of slightly less and more volume with the shape and atoms relaxed, at 0 K", "program": "dft", "known_error": "In our tests of r²SCAN on nine mostly stiff crystals without moments, the gap's dE/d ln V was on average 1.0 eV from the measured one and its dE/dP 7 meV per GPa, though a soft crystal's error per GPa can be many times that."}, "notes": ["Its molecules, chains or layers are only weakly bound to one another, so the modulus, and any slope per GPa, is rough.", "The slopes leave out spin–orbit coupling, which can change them.", "The remaining notes are on the crystal's structure and ground state.", "The gap in r²SCAN+rVV10 is typically 20 to 30% too narrow, by our tests."], "caution": "Some of these results are doubtful; see the notes after them.", "structure": {"cell": {"a": 7.647, "b": 7.13, "c": 8.286, "beta": 107.27}, "sites": [["Sr", "4e", 0.1028, 0.143, 0.3361], ["H", "4e", 0.3039, 0.053, 0.709], ["H", "4e", 0.4913, 0.0817, 0.6688], ["Te", "4e", 0.2909, 0.6801, 0.5076], ["O", "4e", 0.0669, 0.6924, 0.9493], ["O", "4e", 0.2002, 0.0187, 0.8571], ["O", "4e", 0.2801, 0.5806, 0.7135], ["O", "4e", 0.357, 0.0832, 0.616]], "relaxed_in": "r²SCAN+rVV10", "starting_structure": "a calculated one from the Materials Project"}, "values": {"gap_slope_with_pressure_meV_per_GPa": 17.9, "gap_slope_with_log_volume_eV": -0.74, "least_direct_gap_slope_with_log_volume_eV": -0.74, "hydrostatic_bulk_modulus_GPa": 41.5}, "ground_state": {"method": "r²SCAN+rVV10", "program": "dft", "energy_above_hull_meV_per_atom": 0, "band_gap_eV": 4.28, "band_gap_with_spin_orbit_eV": 4.26, "magnetic_order": "none"}, "notes_on_the_results": {"notes": ["With 2% less and more volume (steps of 0.02 in ln V), and the shape and atoms relaxed, the pressure changes by +0.87 and −0.79 GPa, which is a bulk modulus of 41.5 GPa. Each 1% of volume changes a by 0.56%, b by 0.27% and c by 0.19%, and the angles too.", "The r²SCAN+rVV10 gap changes by +17 meV when squeezed and by −13 meV when stretched, so dE/d ln V is −0.74 eV and dE/dP is 17.9 meV per GPa.", "The gap stays direct, so the least direct gap has nearly the same slope.", "A slope of under 1 eV in the volume is within the method's error, so even its sign is unsure."]}, "run_times": {"this_property": ["r²SCAN+rVV10 relaxation in a fixed cell, 7 runs (32 atoms, 90 k-points): from 20 s (1 step) to 88 s (7 steps) on 16 vCPUs (Intel Xeon), summing to 6.8 min.", "r²SCAN+rVV10 single point with band energies, 3 runs (32 atoms, 24 k-points, bands at 32 k-points): 8 to 23 s each on 16 vCPUs, summing to 40 s.", "Together these used 2.0 vCPU-hours."]}}